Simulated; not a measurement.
{"formula": "C8H8INO4S", "space_group": "P-1", "property": "spin–orbit splittings at the band edges", "method": {"name": "r²SCAN with spin–orbit coupling", "program": "dft", "known_error": "In our tests on 11 semiconductors with no atom heavier than tellurium, r²SCAN's split-off energies were typically 5% under the measured ones (in Carrier and Wei, arXiv:cond-mat/0403409), while its gaps are usually too narrow, and its spin splittings have had only one test against measurement (Sakano et al., arXiv:1205.3005)."}, "notes": ["The bands, and so the gap, were made self-consistent with spin–orbit coupling, with no atom moved.", "The crystal has an inversion, which with time reversal keeps every level twofold, so no band's spins are split.", "Coordinates of k are in the reciprocal axes of the conventional cell.", "The remaining notes are on the crystal's structure and ground state.", "In a crystal of molecules, the gap in r²SCAN+rVV10 was typically 35 to 45% narrower than by G₀W₀ in our tests."], "values": {"r²SCAN_gap_without_the_coupling_eV": 3.73, "r²SCAN_gap_with_the_coupling_eV": 3.63, "valence_top_at": "near k = (−0.46, 0.12, 0.08)", "conduction_bottom_at": "near k = (−0.46, 0.12, 0.08)", "valence_spin_splitting_meV": 0, "valence_spin_splitting_coefficient_α_eV_Å": 0, "conduction_spin_splitting_meV": 0, "conduction_spin_splitting_coefficient_α_eV_Å": 0}, "structure": {"cell": {"a": 5.474, "b": 7.95, "c": 11.859, "alpha": 82.61, "beta": 84.59, "gamma": 89.27}, "sites": [["C", "2i", 0.0028, 0.1203, 0.1439], ["C", "2i", 0.0473, 0.2155, 0.7556], ["C", "2i", 0.1402, 0.8297, 0.1578], ["C", "2i", 0.1421, 0.204, 0.4217], ["C", "2i", 0.1656, 0.9978, 0.1088], ["C", "2i", 0.1882, 0.9248, 0.7724], ["C", "2i", 0.2122, 0.0917, 0.722], ["C", "2i", 0.2688, 0.3571, 0.3537], ["H", "2i", 0.024, 0.2509, 0.105], ["H", "2i", 0.1867, 0.9634, 0.4595], ["H", "2i", 0.1825, 0.5698, 0.4391], ["H", "2i", 0.3162, 0.8299, 0.7455], ["H", "2i", 0.3108, 0.0335, 0.0419], ["H", "2i", 0.2835, 0.3368, 0.2638], ["H", "2i", 0.3596, 0.1283, 0.6564], ["H", "2i", 0.4552, 0.3622, 0.3783], ["O", "2i", 0.0617, 0.792, 0.5253], ["O", "2i", 0.1304, 0.5376, 0.7714], ["O", "2i", 0.2746, 0.0664, 0.4162], ["O", "2i", 0.2962, 0.4125, 0.5987], ["N", "2i", 0.1537, 0.518, 0.3674], ["S", "2i", 0.1, 0.4259, 0.6875], ["I", "2i", 0.3932, 0.6571, 0.0934]], "relaxed_in": "r²SCAN+rVV10", "starting_structure": "a measured one from the Crystallography Open Database"}, "ground_state": {"method": "r²SCAN+rVV10", "program": "dft", "energy_above_hull_meV_per_atom": 259, "magnetic_order": "none"}, "notes_on_the_results": {"notes": ["Without the coupling, neither edge is a threefold level that lies clear of the other bands, so no split-off energy is given.", "The remaining notes are on the crystal's structure and ground state.", "Its volume ends 6% smaller than in the measured structure from which it began. The calculation leaves out thermal and zero-point expansion."]}, "run_times": {"this_property": ["r²SCAN single point, 2 runs (46 atoms): 9 s (20 k-points) and 30 s (84 k-points) on 16 vCPUs (Intel Xeon).", "r²SCAN single point with band energies, 2 runs (46 atoms, 20 k-points): 13 s (bands at 29 k-points) and 46 s (bands at 105 k-points) on 16 vCPUs (Intel Xeon).", "r²SCAN+SOC single point with band energies (46 atoms, 20 k-points, with a search for the band edges over many further k-points): 21 s on 16 vCPUs (Intel Xeon).", "Together these used 32 vCPU-minutes."]}}